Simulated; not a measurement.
{"formula": "BPS4", "space_group": "P222", "property": "band gap under pressure", "method": {"name": "r²SCAN+rVV10, from cells of slightly less and more volume with the shape and atoms relaxed, at 0 K", "program": "dft", "known_error": "In our tests of r²SCAN on nine mostly stiff crystals without moments, the gap's dE/d ln V was on average 1.0 eV from the measured one and its dE/dP 7 meV per GPa, though a soft crystal's error per GPa can be many times that."}, "notes": ["Its molecules, chains or layers are only weakly bound to one another, so the modulus, and any slope per GPa, is rough.", "The remaining notes are on the crystal's structure and ground state.", "The gap in r²SCAN+rVV10 is typically 20 to 30% too narrow, by our tests."], "caution": "Some of these results are doubtful; see the notes after them.", "structure": {"cell": {"a": 5.27, "b": 5.265, "c": 9.187}, "sites": [["B", "1a", 0, 0, 0], ["B", "1g", 0, 0.5, 0.5], ["P", "1b", 0.5, 0, 0], ["P", "1d", 0, 0, 0.5], ["S", "4u", 0.2042, 0.2667, 0.3871], ["S", "4u", 0.2351, 0.2033, 0.8863]], "relaxed_in": "r²SCAN+rVV10", "starting_structure": "a calculated one from the Open Quantum Materials Database"}, "values": {"gap_slope_with_pressure_meV_per_GPa": 27.8, "gap_slope_with_log_volume_eV": -0.4, "least_direct_gap_slope_with_log_volume_eV": -1.12, "hydrostatic_bulk_modulus_GPa": 14.3}, "ground_state": {"method": "r²SCAN+rVV10", "program": "dft", "energy_above_hull_meV_per_atom": 12, "band_gap_eV": 2.57, "magnetic_order": "none"}, "notes_on_the_results": {"notes": ["With 2% less and more volume (steps of 0.02 in ln V), and the shape and atoms relaxed, the pressure changes by +0.31 and −0.26 GPa, which is a bulk modulus of 14.3 GPa. Each 1% of volume changes a by 0.05%, b by 0.05% and c by 0.91%.", "The r²SCAN+rVV10 gap changes by +9 meV when squeezed and by −7 meV when stretched, so dE/d ln V is −0.40 eV and dE/dP is 27.8 meV per GPa.", "The least direct gap changes by +24 meV when squeezed and by −21 meV when stretched, so its dE/d ln V is −1.12 eV and its dE/dP is 78.1 meV per GPa.", "A slope of under 1 eV in the volume is within the method's error, so even its sign is unsure.", "The remaining notes are on the crystal's structure and ground state.", "The crystal lies 12 meV per atom above another structure of this formula, one from our own calculations in space group P2_1/c, whose strongest bonds, judged by their lengths, form layers."]}, "run_times": {"this_property": ["r²SCAN+rVV10 relaxation in a fixed cell, 6 runs (12 atoms, 150 k-points): from 7 s (1 step) to 12 s (4 steps) on 16 vCPUs (AMD EPYC), summing to 59 s.", "r²SCAN+rVV10 single point with band energies, 3 runs (12 atoms, 36 k-points): from 11 s (bands at 24 k-points) to 15 s (bands at 38 k-points) on 4 vCPUs (AMD EPYC), summing to 40 s.", "Together these used 18 vCPU-minutes."]}}